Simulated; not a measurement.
{"formula": "GeP", "space_group": "P-3m1", "property": "band gap", "method": {"name": "HSE06, without phonons or spin–orbit coupling", "program": "dft", "known_error": "In our tests HSE06 closed several narrow gaps, of up to 0.3 eV, and an optical one of 0.75 eV. A zero can also be false where the real crystal has a lower symmetry."}, "caution": "The crystal's structure or ground state is in some doubt; see the notes after the results.", "structure": {"cell": {"a": 3.762, "c": 6.39}, "sites": [["Ge", "2d", "1/3", "2/3", 0.1558], ["P", "2c", 0, 0, 0.3291]], "relaxed_in": "r²SCAN+rVV10", "starting_structure": "a calculated one from the Alexandria database"}, "values": {"band_gap_eV": 0.0}, "measured": ["Measured on GeP (C2/m): band gap 0.9 eV."], "ground_state": {"method": "r²SCAN+rVV10", "program": "dft", "energy_above_hull_meV_per_atom": 78, "band_gap_eV": 0.0, "magnetic_order": "none"}, "notes_on_the_results": {"notes": ["The remaining notes are on the crystal's structure and ground state.", "The crystal lies 78 meV per atom above another structure of this formula, a measured one (COD 1562070) in space group C2/m."]}, "run_times": {"this_property": ["HSE06 single point with band energies (4 atoms, 240 k-points, bands at 6 k-points): 6 s on 16 vCPUs (AMD EPYC)."]}}